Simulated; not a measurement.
{"formula": "La4SbAs3", "space_group": "Pmmm", "property": "Bader charges", "method": {"name": "r²SCAN+rVV10, with Bader's analysis of the density", "program": "our DFT code", "known_error": "In our tests on over 100 crystals, our DFT code's and VASP's mean charges of an element differed by 0.01 e in the median, and by about 0.3 e at most, in perchlorates, where our DFT code's match a calculation with all the electrons."}, "notes": ["Sites are numbered by element in the order of the structure's list, and are given only where an element's atoms differ by 0.05 e or more.", "A Bader charge is not an oxidation state: in a salt it's usually smaller, and in an alloy it also counts how the atoms share the space.", "Our own script averages the atoms' charges, and gives any maximum of the density on a bond between two like atoms of a non-metal or metalloid to those atoms.", "Electrons between the atoms, as in an electride, count as an atom's unless the density has a maximum there.", "The values leave out spin–orbit coupling."], "caution": "The crystal's structure or ground state is in some doubt; see the notes after the results.", "values": {"mean_charges_e": {"La": 1.66, "Sb": -1.56, "As": -1.69}, "charges_of_unlike_sites_e": {"La1": 1.65, "La2": 1.69, "La3": 1.64}, "mean_basin_volumes_Å3": {"La": 23.4, "Sb": 41.9, "As": 36.9}}, "structure": {"cell": {"a": 4.42, "b": 6.279, "c": 8.875}, "sites": [["La", "1a", 0, 0, 0], ["La", "1c", 0, 0, 0.5], ["La", "2t", 0.5, 0.5, 0.262], ["Sb", "1e", 0, 0.5, 0], ["As", "1g", 0, 0.5, 0.5], ["As", "2s", 0.5, 0, 0.2522]], "relaxed_in": "r²SCAN+rVV10", "starting_structure": "a calculated one from the Alexandria database"}, "ground_state": {"method": "r²SCAN+rVV10", "program": "our DFT code", "energy_above_hull_meV_per_atom": 25, "magnetic_order": "none"}, "notes_on_the_results": {"notes": ["The remaining notes are on the crystal's structure and ground state.", "The ground state's bands, in r²SCAN+rVV10, touch or overlap only slightly, and that functional can close a real gap."]}, "run_times": {"this_property": ["Our DFT code, r²SCAN+rVV10 single point with Bader charges (8 atoms, 360 k-points): 14 s on 16 vCPUs (AMD EPYC)."]}}